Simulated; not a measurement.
{"material": "amorphous As₃₂Ge₃₁Te₃₇", "family": "infrared chalcogenide glasses", "design": {"base": "As", "second": "Ge", "second_percent": 31, "third": "Te", "third_percent": 37, "fourth": null, "fourth_percent": 0}, "nominal_atomic_percent": {"As": 32.0, "Ge": 31.0, "Te": 37.0}, "method": "One cell of this glass, which learned potentials quenched from the melt and DFT then relaxed. One cell's values scatter about the glass's. The melts were cooled under a load, which was chosen to bring six trial glasses near their measured densities. So fast a quench leaves more disorder than a real glass has, and the composition may really crystallise or unmix. VASP then calculated the cells in r²SCAN+rVV10 at one k-point, without spin. A cell counts as relaxed if no force is over 0.15 eV/Å. A learned potential proposes how the ions follow a strain or a field, and directions in which it slides are pinned. That can leave one cell's modulus a fifth too high. The moduli are Voigt's averages, an upper bound. Neighbours are counted within 0.4 Å of the sum of their covalent radii but not across four-membered rings, and their means are over the atoms. The mean bond length averages each kind of bond's median. The formation energy is from the elements' crystals and molecules, whose runs had their own cutoff and k-meshes, with no correction. The electrons' responses are plain r²SCAN's. The spectrum is of independent electrons on a finer mesh, with the empty bands raised by HSE06's shift. Tauc's line is fitted where α is 100,000 to 400,000 per cm. The index is at 1550 nm, from that spectrum alone. The index leaves out the defects' absorption, below the Tauc gap or under 0.25 eV in r²SCAN. A nearly gapless cell's index can be a fifth from the others'.", "check_against_measurements": {"summary": "Against measurements on chalcogenide films and glasses, this method's mean error, and its root-mean-square error in a change, were: density 3% low and 4% (32 cases, and 1 with no value); Young's modulus 14% low and 20% (32 cases); index 7% high and 11% (18 cases); dielectric constant κ 4% high and 24% (8 cases, and 2 with no value); Tauc gap 22% low and 29% (27 cases). Over amorphous materials of all sorts, they were 1% high and 2% for 50 bond lengths, and 1% high and 13% for 53 coordination numbers. Between like materials the Tauc gap did no better than predicting no change. There were too few cases to judge dielectric constant κ. No formation energy or thermal conductivity was compared.", "properties": {"density": {"bar": "met", "least_change_taken_as_resolved": "10%"}, "Young's modulus": {"bar": "missed, with an error in a change of 20%, against a bar of 13% and 44% for predicting no change", "least_change_taken_as_resolved": "22%"}, "refractive index": {"bar": "missed, with an error in a change of 11%, against a bar of 3.5% and 22% for predicting no change", "least_change_taken_as_resolved": "13%"}, "mean bond length": {"bar": "missed, with an error in a change of 2.7% among films, against a bar of 2% and 22% for predicting no change", "least_change_taken_as_resolved": "4%"}, "mean coordination number": {"bar": "missed, with an error in a change of 13% (15% among films), against a bar of 10% and 69% for predicting no change", "least_change_taken_as_resolved": "17%"}}, "failed": {"Tauc gap, between like materials": "an error in a change of 29%, against a bar of 9% and 24% for predicting no change"}}, "atoms_in_the_cell": {"As": 32, "Ge": 31, "Te": 37}, "density_g_per_cm3": 5.245, "youngs_modulus_gpa": 24.849, "mean_coordination": 2.94, "mean_bond_length_angstrom": 2.58, "formation_energy_ev_per_atom": 0.072, "static_dielectric_constant": 21.485, "refractive_index": 4.371, "tauc_gap_ev": 0.497, "bulk_modulus_gpa": 18.985, "shear_modulus_gpa": 9.692, "electronic_dielectric_constant": 14.916, "hse06_gap_between_levels_at_gamma_ev": 0.651, "failures": [], "structure_from_the_learned_potential": {"cubic_cell_side_angstrom": 14.294, "positions_angstrom": {"As": [[1.363, 1.566, 2.688], [7.33, 1.835, 2.09], [12.04, 11.409, 2.655], [12.126, 11.313, 7.583], [13.217, 6.234, 12.356], [13.928, 10.286, 6.22], [5.141, 7.164, 2.287], [9.434, 10.808, 12.213], [13.829, 3.108, 9.986], [0.306, 9.281, 13.499], [10.622, 9.863, 3.91], [6.438, 5.501, 3.652], [11.957, 13.413, 13.941], [7.52, 6.031, 12.283], [0.426, 8.026, 11.356], [11.137, 7.931, 7.276], [4.178, 6.042, 10.301], [12.93, 14.268, 5.487], [4.07, 8.331, 13.37], [0.644, 0.143, 0.772], [9.71, 4.172, 7.618], [11.563, 4.849, 4.501], [3.3, 2.665, 1.559], [2.3, 8.949, 0.615], [2.158, 12.095, 7.358], [11.316, 1.502, 14.239], [5.963, 5.15, 14.015], [10.5, 12.058, 10.329], [13.375, 6.603, 4.399], [12.733, 13.674, 7.854], [14.13, 12.352, 10.572], [12.475, 10.559, 9.928]], "Ge": [[6.916, 0.3, 6.284], [4.3, 5.377, 6.701], [12.146, 13.531, 11.478], [12.734, 5.322, 10.107], [1.466, 6.721, 1.333], [4.233, 10.531, 11.98], [12.29, 8.7, 5.281], [10.403, 13.234, 2.998], [9.248, 6.611, 13.868], [0.871, 14.058, 8.483], [6.772, 1.2, 14.019], [2.456, 13.404, 5.285], [2.63, 7.025, 11.939], [6.064, 1.838, 9.558], [11.122, 7.482, 12.507], [2.989, 6.491, 3.292], [9.58, 12.756, 13.67], [10.098, 7.756, 2.588], [13.701, 2.144, 0.008], [4.181, 13.16, 8.17], [13.559, 12.03, 4.505], [0.512, 3.146, 12.28], [7.399, 12.527, 9.627], [7.298, 4.292, 1.637], [3.905, 9.812, 5.445], [10.137, 6.019, 6.069], [10.296, 5.236, 9.784], [4.976, 1.021, 2.317], [2.746, 0.961, 14.09], [4.597, 8.294, 9.356], [8.493, 10.901, 5.023]], "Te": [[6.429, 9.425, 10.747], [8.325, 12.437, 1.636], [9.832, 4.637, 1.189], [9.81, 7.756, 10.274], [13.597, 6.786, 8.14], [4.935, 13.568, 4.254], [2.163, 4.992, 13.596], [8.853, 9.69, 7.359], [8.205, 8.565, 0.876], [11.394, 1.297, 2.605], [8.78, 3.896, 11.422], [5.424, 9.56, 3.256], [8.374, 0.247, 12.205], [7.454, 2.829, 5.211], [1.538, 12.106, 3.266], [5.358, 7.888, 6.84], [6.167, 11.712, 7.279], [2.194, 1.267, 11.56], [8.252, 7.23, 4.612], [4.991, 13.525, 10.616], [1.076, 11.694, 12.82], [4.866, 13.608, 0.181], [6.648, 4.258, 7.464], [5.359, 2.984, 12.735], [8.369, 0.71, 8.631], [3.224, 4.215, 4.56], [13.165, 7.129, 1.814], [14.137, 3.646, 2.12], [1.893, 8.166, 4.902], [4.46, 1.345, 7.378], [12.1, 3.362, 6.624], [2.469, 5.14, 8.556], [11.585, 9.875, 13.402], [9.664, 13.337, 5.476], [0.979, 1.237, 5.982], [11.681, 1.798, 10.854], [2.623, 9.907, 9.843]]}}, "structure_relaxed_by_dft": {"cubic_cell_side_angstrom": 14.368, "positions_angstrom": {"As": [[1.14, 1.454, 2.751], [7.287, 1.878, 2.163], [12.206, 11.288, 2.559], [12.226, 11.388, 7.554], [13.293, 6.224, 12.404], [14.068, 10.382, 6.211], [5.254, 7.304, 2.293], [9.475, 10.882, 12.123], [13.922, 3.075, 10.056], [0.216, 9.286, 13.476], [10.785, 9.835, 3.935], [6.482, 5.593, 3.677], [11.97, 13.468, 13.84], [7.566, 6.039, 12.328], [0.482, 8.002, 11.379], [11.341, 7.956, 7.406], [4.31, 6.077, 10.463], [12.934, 14.292, 5.417], [4.017, 8.386, 13.559], [0.549, 0.021, 0.75], [9.752, 4.185, 7.624], [11.554, 4.992, 4.455], [3.153, 2.567, 1.716], [2.181, 9.05, 0.614], [2.187, 12.27, 7.435], [11.364, 1.493, 14.146], [6.025, 5.213, 14.106], [10.574, 12.065, 10.227], [13.503, 6.573, 4.441], [12.832, 13.736, 7.802], [14.235, 12.456, 10.535], [12.603, 10.628, 9.893]], "Ge": [[6.968, 0.563, 6.409], [4.277, 5.533, 6.806], [12.182, 13.619, 11.374], [12.791, 5.305, 10.152], [1.452, 6.808, 1.355], [4.247, 10.572, 12.243], [12.455, 8.691, 5.349], [10.566, 13.162, 2.796], [9.331, 6.57, 13.935], [0.873, 14.216, 8.457], [6.732, 1.21, 14.17], [2.462, 13.52, 5.334], [2.676, 7.005, 12.083], [6.297, 1.595, 9.858], [11.195, 7.501, 12.559], [3.057, 6.653, 3.3], [9.588, 12.819, 13.608], [10.086, 7.666, 2.813], [13.765, 2.077, 14.291], [4.333, 13.251, 8.136], [13.648, 12.064, 4.439], [0.542, 3.143, 12.355], [7.466, 12.426, 9.659], [7.325, 4.333, 1.677], [3.767, 10.07, 5.382], [10.208, 6.13, 6.17], [10.356, 5.203, 9.817], [4.936, 1.044, 2.481], [2.687, 0.89, 14.261], [4.535, 8.371, 9.507], [8.719, 11.046, 4.97]], "Te": [[6.42, 9.477, 10.866], [8.4, 12.408, 1.542], [9.862, 4.551, 1.13], [9.841, 7.719, 10.33], [13.725, 6.682, 8.133], [4.989, 13.667, 4.448], [2.175, 5.012, 13.758], [8.927, 9.733, 7.231], [8.384, 8.525, 0.967], [11.406, 1.208, 2.434], [8.843, 3.9, 11.515], [5.445, 9.705, 3.323], [8.285, 0.28, 12.276], [7.43, 3.02, 5.284], [1.596, 12.242, 3.241], [5.129, 8.096, 6.93], [6.273, 11.669, 7.295], [2.281, 1.295, 11.701], [8.175, 7.361, 4.886], [5.063, 13.507, 10.653], [0.964, 11.757, 12.835], [4.813, 13.67, 0.353], [6.662, 4.552, 7.502], [5.275, 3.012, 12.963], [8.542, 0.518, 8.697], [3.089, 4.424, 4.74], [13.212, 7.122, 1.852], [14.122, 3.607, 2.041], [1.822, 8.398, 4.759], [4.654, 1.496, 7.61], [11.978, 3.297, 6.477], [2.616, 5.035, 8.773], [11.626, 9.968, 13.334], [10.024, 13.446, 5.311], [1.081, 1.312, 5.94], [11.716, 1.822, 10.751], [2.618, 10.032, 10.096]]}}, "run_times": ["melt and quench on a learned NEP in LAMMPS, and an anneal on PET-MAD-S 1.6, 6 runs (100 atoms): 1,640 to 2,035 s each on 4 vCPUs (AMD EPYC).", "r²SCAN+rVV10 relaxation in VASP, 6 runs (100 atoms): 422 to 1,493 s each on 16 vCPUs (AMD EPYC, Intel Xeon).", "r²SCAN response to a field in VASP, 3 runs (100 atoms): 2,763 to 4,295 s each on 16 vCPUs (AMD EPYC).", "r²SCAN+rVV10 force constants in VASP, 3 runs (100 atoms): 408 to 641 s each on 16 vCPUs (AMD EPYC, Intel Xeon).", "r²SCAN+rVV10 elastic constants in VASP, 6 runs (100 atoms): 597 to 1,539 s each on 16 vCPUs (AMD EPYC).", "HSE06 levels in VASP, 4 runs (100 atoms): 154 to 267 s each on 16 vCPUs (AMD EPYC, Intel Xeon).", "r²SCAN optical spectrum in VASP, 4 runs (100 atoms): 530 to 701 s each on 16 vCPUs (AMD EPYC).", "r²SCAN response to a field in VASP, with no result: 6,997 s on 16 vCPUs (AMD EPYC)."]}